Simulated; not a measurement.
{"formula": "GaGeSe3", "space_group": "P-31m", "property": "band gap", "method": {"name": "HSE06, without phonons or spin–orbit coupling, but for the values that name the coupling", "program": "dft", "known_error": "In our tests on 150 semiconductors to which it gave 1 to 4 eV, HSE06 missed the measured gap by 0.3 eV on average, and was up to about 1 eV too narrow in ionic ones."}, "notes": ["HSE06's band edges were sought on its k-mesh, at points where the ground state's bands lie at or near their edges, and where its own levels pointed to a narrower gap. So a place that symmetry doesn't fix is usually taken from those bands, and is only rough.", "Coordinates of k are in the reciprocal axes of the conventional cell."], "structure": {"cell": {"a": 6.398, "c": 6.702}, "sites": [["Ga", "2c", "1/3", "2/3", 0], ["Ge", "2e", 0, 0, 0.1751], ["Se", "6k", 0.3606, 0, 0.2487]], "relaxed_in": "r²SCAN+rVV10", "starting_structure": "a calculated one from the Alexandria database"}, "values": {"band_gap_eV": 1.3, "gap_type": "indirect", "valence_top_at": "near k = (0.28, 0.19, 0.11)", "conduction_bottom_at": "Γ", "least_direct_gap_eV": 1.63, "least_direct_gap_at": "Γ", "band_gap_with_spin_orbit_eV": 1.3}, "ground_state": {"method": "r²SCAN+rVV10", "program": "dft", "energy_above_hull_meV_per_atom": 69, "band_gap_eV": 0.91, "magnetic_order": "none"}, "notes_on_the_results": {"notes": ["Spin–orbit coupling doesn't change the gap in r²SCAN on this structure, and so is taken not to change HSE06's."]}, "run_times": {"this_property": ["HSE06 single point with band energies (10 atoms, 81 k-points, bands at 4 k-points): 47 s on 16 vCPUs (AMD EPYC).", "r²SCAN single point, 2 runs (10 atoms): 8 s (4×4×4 k-mesh) and 19 s (192 k-points) on 4 vCPUs (AMD EPYC).", "r²SCAN single point with band energies (10 atoms, 5×5×5 k-mesh, bands at 95 k-points): 11 s on 16 vCPUs (AMD EPYC).", "r²SCAN single point with band energies, 2 runs (10 atoms, 5×5×5 k-mesh): 10 s (bands at 12 k-points) and 15 s (bands at 22 k-points) on 4 vCPUs (AMD EPYC).", "r²SCAN+SOC single point with band energies (10 atoms, 81 k-points, with a search for the band edges over many further k-points): 14 s on 16 vCPUs (AMD EPYC).", "Together these used 23 vCPU-minutes.", "Of these, the runs added for a study of the band edges with spin–orbit coupling (methods run: r²SCAN, r²SCAN+SOC) used 10 vCPU-minutes.", "A calculation may also rest on runs that weren't added for it."]}}